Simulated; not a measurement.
{"formula": "Hf2ZrRhAu2Al3", "space_group": "Amm2", "property": "optical response and colour of a metal", "method": {"name": "r²SCAN", "program": "dft", "known_error": "In our tests on 21 metals, its reflectance near 633 nm missed the measured one by 4 percentage points in the median, but by 19 to 28 in copper, TiN and AuAl₂, and in an earlier test by 38 in VN."}, "notes": ["The spectrum is that of independent particles, without local fields or spin–orbit coupling. The free electrons' damping isn't calculated, but taken as 0.1 eV. The transitions between bands are smeared by 0.1 eV, and their lifetimes, which would smooth peaks and dips, are left out.", "A reflectance is a flat surface's at normal incidence, and the colour is that of its mirror reflection in daylight. They and ε are means over polarisations. The film is free-standing and has that mean ε, and the sunlight is AM1.5G. The sphere is far smaller than the wavelength, and a value for a range is a mean over photon energy. The dip is the lowest clear local minimum from 390 to 750 nm, and its place is only rough.", "r²SCAN puts the filled d bands of Au too high, so any transitions from them begin too low, in a true metal by some tenths of an eV.", "The lowest plasmon is taken as the first energy at which ε₁ rises through zero with an ε₂ under 2, or under 5 if that zero is sharp. The strongest peak of energy loss can lie far higher. Over 8 eV ε₁ often grazes zero, so the plasmon can be many eV wide, and another zero could have counted. Its energy hasn't been tested against measurement."], "values": {"unscreened_plasma_energy_of_free_electrons_eV": 2.96, "least_unscreened_plasma_energy_over_polarisations_eV": 2.2, "polarisation_of_plasmon_and_onset": "along a", "lowest_plasmon_eV": 15.83, "interband_onset_eV": null, "reflectance_percent": {"450 nm": 49, "550 nm": 47, "633 nm": 51, "650 nm": 52}, "permittivity_at_633_nm": {"ε1": 1.1, "ε2": 20}, "dip_in_reflectance": {"wavelength_nm": 510, "reflectance_percent": 45}, "interband_ε2": {"0.5 eV": 37, "0.75 eV": 31, "1 eV": 29, "1.25 eV": 28, "1.5 eV": 29, "2 eV": 19, "3 eV": 14, "5 eV": 9.1}, "colour_CIELAB": {"L*": 75, "a*": 5, "b*": -1, "C*": 5}, "sunlight_absorbed_by_an_opaque_piece_percent": 46, "daylight_through_a_10_nm_film_percent": 27, "width_of_hyperbolic_range_eV": 0.0, "absorption_of_a_small_sphere_in_water_um2_per_um3": {"400 to 700 nm": 14, "700 to 1350 nm": 5.1}, "mean_interband_ε2_from_800_to_2500_nm": 31}, "structure": {"cell": {"a": 4.11, "b": 11.663, "c": 6.689}, "sites": [["Hf", "4d", 0, 0.2047, 0], ["Zr", "2a", 0, 0, 0.3835], ["Rh", "2a", 0, 0, 0.8001], ["Au", "4e", 0.5, 0.1686, 0.2945], ["Al", "2b", 0.5, 0, 0.0362], ["Al", "4e", 0.5, 0.1192, 0.6749]], "relaxed_in": "r²SCAN", "starting_structure": "a calculated one from the Open Quantum Materials Database"}, "ground_state": {"method": "r²SCAN", "program": "dft", "energy_above_hull_meV_per_atom": 0, "magnetic_order": "none"}, "notes_on_the_results": {"notes": ["The free electrons' plasma energy is 2.96 eV (4.0 along a, 2.3 along b and 2.2 along c). The plasmon is given for light polarised along a, where the crystal conducts best. That polarisation's ε₁ first rises through zero at 1.01 eV, but with an ε₂ of 23 that is too damped to count as a plasmon. The lowest zero that is sharp, or has little loss, is the plasmon at 15.83 eV.", "Up to 8 eV, the mean ε₂ of the transitions between bands has local peaks of 13 at 3.7 eV and 8.7 at 6.8 eV. For light polarised along a, the ε₂ of the transitions between bands is already over 1 at 0.3 eV, the lowest energy that is looked at, so no onset is given. A clear window, in which it stays under 1 just above the plasmon, is looked for only where the plasmon lies under 5 eV.", "At 633 nm, by axis, ε is 2.4 + 12i along a, 0.57 + 22i along b and 0.26 + 25i along c. Depending on the polarisation, it reflects 42% along a, 55% along b and 57% along c, a contrast of 15 points.", "Between 0.5 and 5 eV, a small sphere of it in water absorbs with its most prominent peak at 3.16 eV, where its cross-section for each volume is 29 μm² per μm³ and ε is −1.3 + 11i for the polarisation that absorbs most. By 5 eV that cross-section has risen further, to 51. The sphere's plasmon needs ε₁ near −3.5 and a small ε₂.", "From 3.59 eV to 4.17 eV, ε₁ is negative for one polarisation and positive for another, and that is the widest of several such stretches. But to count as hyperbolic it has to be larger in size than ε₂ in both, and no such range is 0.05 eV wide. Within that stretch it comes nearest at 3.96 eV, where ε is 2.0 + 13i along a, −0.32 + 9.7i along b and −1.5 + 10i along c."]}, "run_times": {"this_property": ["r²SCAN single point with independent-particle optics (9 atoms, 420 k-points, 210-point k-mesh for the optics, 133 bands, k·p interpolation between the k-points): 2.0 min on 4 vCPUs (AMD EPYC)."]}}